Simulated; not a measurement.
{"property": "core-level binding energies and their shifts (XPS)", "surface": "bare CoSi₂(111), ending in a Si–Co–Si trilayer", "species": "GaEt3 (triethylgallium), after a reaction on the surface. It is split into C4H10Ga (bonded to the surface's Co and Si) and C2H5 (bonded to the surface's Si). Within the adsorbate 1 Ga–C bond opened.", "structure_from": "r²SCAN+rVV10 in our DFT code relaxed it, after a search with a learned potential. That search was for the whole adsorbate and met this product on the way, so other products may lie lower, and the barrier to it wasn't calculated. In that functional it lies at -2.60 eV from the clean slab and the free adsorbate.", "series": ["Core levels of the products of the adsorption of GaEt3 on bare silicides and aluminides, changing the compound"], "slab": "The slab was cut from the bulk crystal, with 3 Si–Co–Si trilayers. The lowest is held at the bulk's places. Here its cell has 54 Si, 27 Co, Ga, 6 C and 15 H in all, on 1.10 nm², which makes 0.91 of the added species per nm².", "definition": "A binding energy is the energy that takes one electron out of that atom's core shell, with the other electrons relaxed and the nuclei held, as in the main line of an X-ray photoelectron spectrum (XPS). It counts from the Fermi level. For a shift from a gas, the clean face's work function is added. A shift is this line less the other, so that a positive one is a higher binding energy. Its initial-state part is the change in the depth of the shell's Kohn–Sham level without a hole, and its final-state part is the rest, which is negative where the hole is better screened. Satellites, multiplets and vibrations are left out.", "method": "Plane-wave PAW DFT in VASP 6.6.1, in r²SCAN, RPBE and PBEsol, all on that one structure, with a cutoff of 450 eV, real-space projectors, Gaussian smearing of 0.15 eV, a shifted 3×3 mesh, and the Coulomb kernel cut off across the vacuum. The PAW files are Si_GW, Co, Ga_d, C and H. Each energy is the difference of two self-consistent total energies, with and without the hole (ΔSCF). The hole is spherical and has no spin, and the rest of the core is frozen. The runs have no spin. The electron goes to the Fermi level. Our own classical correction, for a charge and its mirror image with the calculated dipole, takes out the repulsion of the hole's periodic images. Charges are Bader's, from critic2, and count the hole's own. They're only a rough guide to a shift, since a hole makes its atom's basin swell, and the border between two atoms of one element moves easily. So a species' gain of Bader electrons overstates what the hole draws from the slab, most of all where its atom is bonded to the surface. A bond here is a distance within about 0.4 Å of the sum of two covalent radii.", "scale": "The calculation gives only differences, so each functional is made to match one measured line of each element, which no shift depends on: Ga 2p3/2 at 1116.4 eV from the Fermi level in gallium (as given by the X-Ray Data Booklet); C 1s at 290.84 eV in CH4 gas (as given by Wang and Chong, 2025); Co 2p3/2 at 778.06 eV from the Fermi level in CoTe₂ (as given by Shelke et al., 2025); Si 2p3/2 at 107.1 eV in SiH4 gas (our estimate from the 107.3 eV that Ozaki et al., 2016 give for Si 2p, which we take for the doublet's centre).", "known_errors": "Our lab check was on faces of metals, clean and with atoms or small molecules. r²SCAN missed 19 measured shifts of the substrate's own top atoms by 0.07 eV on average, or 20% of their mean size (RPBE by 0.06 eV and PBEsol by 0.06 eV), and by 0.1 at most, and had the right sign in 15 of the 15 of 0.2 eV or more. It missed 34 binding energies by 0.20 eV on average, or 0.05% (RPBE by 0.26 eV and PBEsol by 0.27 eV), and by 0.7 at most. In a change of those from one species or surface to another it missed by 0.29 eV, or 23% of the changes' mean size. That met our own marks. It had no case like this one, with such a species on this sort of substrate, so these values' errors may be larger. The scale of Ga and Co is set in a metallic crystal, and carries over to other materials less well. On such scales r²SCAN's binding energies of gases were off from measurements by -0.1 to +0.1 eV for Sn, -1.2 to -0.3 eV for Ti, -1.1 to -0.3 eV for Cr, +0.3 to +0.4 eV for Fe and +0.2 to +0.9 eV for Co (at most 0.3%), and no other element was tested. A distance between such a line and another element's has that error too, and shifts between like compounds should be surer. On the molecules by which we chose the PAW files, r²SCAN's shifts differed on average from those of all-electron PySCF, whose whole core relaxes, by 0.04 eV for Ga (2%; 4 molecules; 0.29 eV in the final-state part alone), 0.05 eV for C (1%; 10 molecules; 0.03 eV in the final-state part alone), 0.04 eV for Co (5%; 2 molecules; 0.17 eV in the final-state part alone) and 0.18 eV for Si (7%; 6 molecules; 0.11 eV in the final-state part alone). In tests on Al, Cu or Ru, a line moved by 0.02 eV on average and 0.07 at most with the holes twice as far apart, at the same coverage (6 holes, in PBEsol); by 0.01 eV on average and 0.02 at most with a finer k-mesh (6 holes, in PBEsol); by 0.04 eV on average and 0.14 at most with a cutoff of 600 eV and exact projectors (6 holes, in r²SCAN). At the top of a tall species the holes' distance moved one by 0.11 eV. No thicker slab of a metal was tested. No shift of a surface species from a free molecule was checked against measurements, and such a one also has the error of the face's vacuum level. The lines are for this coverage, and include the field of the species in the other cells. In three PBEsol tests outside metals, a quarter of the coverage moved a line by 0.14 to 0.37 eV, or 14 to 27% of the species' change to the vacuum level. A line also depends on its structure: bonds 0.02 Å shorter moved one molecule's Hf 4f by 0.22 eV.", "substrate": {"about": "Its own lines are of a hole in a supercell of 81 atoms of the bulk crystal, at the slab's calculated lattice. The scales' crystals have lattices of their own, so even a pure metal's line can differ a little from the one that sets its scale.", "binding_energy_eV": {"Co 2p3/2": {"r²SCAN": 778.54, "RPBE": 778.61, "PBEsol": 778.59}, "Si 2p3/2": {"r²SCAN": 99.39, "RPBE": 99.5, "PBEsol": 99.58}}, "clean_face's_work_function_eV": {"r²SCAN": 5.29, "RPBE": 5.06, "PBEsol": 5.2}, "work_function_with_the_species_in_r²SCAN_eV": 4.77}, "lines": [{"line": "Ga 2p3/2", "atom": "Ga1", "which_is": "Ga in C4H10Ga, bonded to 2 C, and to Co and Si of the surface", "atoms_like_it_with_itself": 1, "bond_lengths_ang": {"C": [1.99, 1.99], "surface Co": [2.52], "surface Si": [2.71]}, "height_over_the_clean_face's_outermost_heavy_atom_ang": 1.9, "binding_energy_eV": {"r²SCAN": 1115.83, "RPBE": 1115.86, "PBEsol": 1115.86}, "shifts": [{"from": "free GaEt3's Ga bonded to 3 C", "eV": {"r²SCAN": -1.64, "RPBE": -1.69, "PBEsol": -1.61}, "initial-state_part_in_r²SCAN_eV": 1.09, "final-state_part_in_r²SCAN_eV": -2.73}], "in_r²SCAN": {"bader_charge_without_and_with_the_hole_e": [0.93, 0.87], "species'_gain_of_bader_electrons_with_the_hole": 0.92, "correction_for_the_hole's_images_already_included_eV": -0.02}}, {"line": "C 1s", "atom": "C2", "which_is": "C in C2H5, bonded to 2 H and C, and to Si of the surface", "atoms_like_it_with_itself": 1, "bond_lengths_ang": {"H": [1.1, 1.1], "C": [1.52], "surface Si": [1.91]}, "height_over_the_clean_face's_outermost_heavy_atom_ang": 1.9, "binding_energy_eV": {"r²SCAN": 283.27, "RPBE": 283.37, "PBEsol": 283.43}, "shifts": [{"from": "free GaEt3's C bonded to 2 H, C and Ga", "eV": {"r²SCAN": -0.92, "RPBE": -1.02, "PBEsol": -0.98}, "initial-state_part_in_r²SCAN_eV": 1.32, "final-state_part_in_r²SCAN_eV": -2.24}], "in_r²SCAN": {"bader_charge_without_and_with_the_hole_e": [-0.64, -1.34], "species'_gain_of_bader_electrons_with_the_hole": 0.5, "correction_for_the_hole's_images_already_included_eV": -0.02}}, {"line": "C 1s", "atom": "C3", "which_is": "C in C4H10Ga, bonded to 2 H, C and Ga", "atoms_like_it_with_itself": 2, "bond_lengths_ang": {"H": [1.09, 1.1], "C": [1.53], "Ga": [1.99]}, "height_over_the_clean_face's_outermost_heavy_atom_ang": 2.9, "binding_energy_eV": {"r²SCAN": 282.87, "RPBE": 283.0, "PBEsol": 283.1}, "shifts": [{"from": "free GaEt3's C bonded to 2 H, C and Ga", "eV": {"r²SCAN": -1.32, "RPBE": -1.39, "PBEsol": -1.31}, "initial-state_part_in_r²SCAN_eV": 0.81, "final-state_part_in_r²SCAN_eV": -2.13}], "in_r²SCAN": {"bader_charge_without_and_with_the_hole_e": [-0.32, -1.15], "species'_gain_of_bader_electrons_with_the_hole": 0.54, "correction_for_the_hole's_images_already_included_eV": -0.08}}, {"line": "C 1s", "atom": "C4", "which_is": "C in C2H5, bonded to 3 H and C", "atoms_like_it_with_itself": 1, "bond_lengths_ang": {"H": [1.09, 1.09, 1.09], "C": [1.52]}, "height_over_the_clean_face's_outermost_heavy_atom_ang": 2.7, "binding_energy_eV": {"r²SCAN": 283.88, "RPBE": 283.97, "PBEsol": 283.95}, "shifts": [{"from": "free GaEt3's C bonded to 3 H and C", "eV": {"r²SCAN": -1.15, "RPBE": -1.24, "PBEsol": -1.19}, "initial-state_part_in_r²SCAN_eV": 0.83, "final-state_part_in_r²SCAN_eV": -1.98}], "in_r²SCAN": {"bader_charge_without_and_with_the_hole_e": [0.02, -1.12], "species'_gain_of_bader_electrons_with_the_hole": 0.44, "correction_for_the_hole's_images_already_included_eV": -0.07}}, {"line": "C 1s", "atom": "C5", "which_is": "C in C4H10Ga, bonded to 3 H and C", "atoms_like_it_with_itself": 2, "bond_lengths_ang": {"H": [1.09, 1.09, 1.09], "C": [1.53]}, "height_over_the_clean_face's_outermost_heavy_atom_ang": 3.5, "binding_energy_eV": {"r²SCAN": 283.94, "RPBE": 284.07, "PBEsol": 284.05}, "shifts": [{"from": "free GaEt3's C bonded to 3 H and C", "eV": {"r²SCAN": -1.09, "RPBE": -1.15, "PBEsol": -1.09}, "initial-state_part_in_r²SCAN_eV": 0.64, "final-state_part_in_r²SCAN_eV": -1.73}], "in_r²SCAN": {"bader_charge_without_and_with_the_hole_e": [0.03, -1.07], "species'_gain_of_bader_electrons_with_the_hole": 0.47, "correction_for_the_hole's_images_already_included_eV": -0.16}}, {"line": "Co 2p3/2", "atom": "Co6", "which_is": "surface Co bonded to 7 Si, and to Ga of the species", "atoms_like_it_with_itself": 1, "bond_lengths_ang": {"Si": "2.24 to 2.36", "species Ga": [2.52]}, "height_over_the_clean_face's_outermost_heavy_atom_ang": -0.6, "binding_energy_eV": {"r²SCAN": 778.33, "RPBE": 778.38, "PBEsol": 778.38}, "shifts": [{"from": "the substrate's own line", "eV": {"r²SCAN": -0.21, "RPBE": -0.22, "PBEsol": -0.21}, "initial-state_part_in_r²SCAN_eV": -0.05, "final-state_part_in_r²SCAN_eV": -0.16}], "in_r²SCAN": {"bader_charge_without_and_with_the_hole_e": [-1.12, -0.81], "correction_for_the_hole's_images_already_included_eV": 0.0}}, {"line": "Si 2p3/2", "atom": "Si7", "which_is": "surface Si bonded to 3 Co and 3 Si, and to C of the species", "atoms_like_it_with_itself": 1, "bond_lengths_ang": {"Co": [2.32, 2.32, 2.34], "Si": [2.59, 2.59, 2.6], "species C": [1.91]}, "height_over_the_clean_face's_outermost_heavy_atom_ang": 0.0, "binding_energy_eV": {"r²SCAN": 98.9, "RPBE": 99.02, "PBEsol": 99.12}, "shifts": [{"from": "the substrate's own line", "eV": {"r²SCAN": -0.49, "RPBE": -0.48, "PBEsol": -0.46}, "initial-state_part_in_r²SCAN_eV": -0.49, "final-state_part_in_r²SCAN_eV": 0.0}], "in_r²SCAN": {"bader_charge_without_and_with_the_hole_e": [1.04, -0.03], "correction_for_the_hole's_images_already_included_eV": 0.0}}, {"line": "Si 2p3/2", "atom": "Si8", "which_is": "surface Si bonded to 3 Co and 3 Si, and to Ga of the species", "atoms_like_it_with_itself": 1, "bond_lengths_ang": {"Co": [2.25, 2.26, 2.28], "Si": [2.6, 2.62, 2.62], "species Ga": [2.71]}, "height_over_the_clean_face's_outermost_heavy_atom_ang": 0.0, "binding_energy_eV": {"r²SCAN": 98.63, "RPBE": 98.76, "PBEsol": 98.91}, "shifts": [{"from": "the substrate's own line", "eV": {"r²SCAN": -0.76, "RPBE": -0.73, "PBEsol": -0.67}, "initial-state_part_in_r²SCAN_eV": -0.52, "final-state_part_in_r²SCAN_eV": -0.24}], "in_r²SCAN": {"bader_charge_without_and_with_the_hole_e": [0.39, -0.46], "correction_for_the_hole's_images_already_included_eV": 0.0}}], "agreement_of_the_functionals": {"shifts_whose_sign_they_agree_on": 8, "shifts_whose_sign_they_disagree_on": 0, "their_mean_span": "0.07 eV, or 7% of the shifts' mean size"}, "clean_face's_top_atoms'_binding_energies_in_r²SCAN_eV": ["Si bonded to 3 Co and 3 Si, 0.0 Å deep: 98.54", "Co bonded to 7 Si, 0.7 Å deep: 778.24", "Si bonded to 4 Co and 3 Si, 1.4 Å deep: 99.23", "Si bonded to 4 Co, 2.9 Å deep: 99.33"], "structure": {"about": "In Å, with z along the outward normal. The atoms with lines are numbered, and the rest of the species and the slab's nearest atoms follow.", "cell_ang": [[11.259, 0.0, 0.0], [-5.629, 9.75, 0.0], [0.0, 0.0, 23.0]], "atoms": ["Ga1 0.00 0.00 0.00", "C2 -4.25 -4.77 0.00", "C3 1.40 0.99 1.01", "C4 -4.43 -3.48 0.79", "C5 2.44 0.07 1.65", "Co6 -0.48 -0.28 -2.46", "Si7 -4.23 -4.60 -1.90", "Si8 1.42 -1.37 -1.86", "C -1.17 -0.84 2.61", "C -1.36 -0.94 1.10", "H -1.98 -1.34 3.16", "H -0.23 -1.29 2.94", "H -1.15 0.20 2.95", "H -2.33 -0.54 0.80", "H -1.36 -1.99 0.78", "H -4.33 -3.67 1.86", "H -3.68 -2.73 0.52", "H -5.41 -3.05 0.62", "H -5.05 -5.49 0.23", "H -3.30 -5.27 0.26", "H 1.98 -0.73 2.23", "H 3.06 -0.41 0.88", "H 3.10 0.62 2.32", "H 1.89 1.74 0.38", "H 0.85 1.54 1.78", "Si -2.38 -1.37 -1.98", "Co 1.39 -3.51 -2.54", "Si -0.48 1.91 -1.92", "Co 3.26 -0.27 -2.57", "Si -0.45 -2.41 -3.36", "Co -6.13 -3.50 -2.66", "Co -2.34 -3.50 -2.66", "Si -2.34 0.82 -3.34", "Si 1.38 0.77 -3.36", "Co -4.24 -6.81 -2.68", "Si -0.49 -0.27 -4.82", "Si -2.36 -5.68 -3.33", "Si -6.11 -5.67 -3.33", "Si -4.24 -2.44 -3.33", "Si 3.25 -2.43 -3.37", "Si 3.28 1.90 -1.99", "Si 5.14 -1.34 -1.95"]}, "run_times": ["the ground state of a slab in VASP, in PBEsol and then RPBE and then r²SCAN (103 atoms): 1,719 s on 16 vCPUs (Intel Xeon).", "a core hole of a slab in VASP, in PBEsol and then RPBE and then r²SCAN, 8 runs (103 atoms): 1,522 to 2,598 s each on 16 vCPUs (AMD EPYC, Intel Xeon)."]}